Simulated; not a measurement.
{"formula": "Na3Bi2ScSe6", "space_group": "C2/m", "property": "band gap", "method": {"name": "HSE06, without phonons or spin–orbit coupling, but for the values that name the coupling", "program": "dft", "known_error": "In our tests on 56 compounds of Tl, Pb or Bi, HSE06 without spin–orbit coupling missed the measured gap by 0.5 eV on average, and was usually too wide."}, "notes": ["HSE06's band edges were sought on its k-mesh, at points where the ground state's bands lie at or near their edges, and where its own levels pointed to a narrower gap. So a place that symmetry doesn't fix is usually taken from those bands, and is only rough.", "The change that spin–orbit coupling makes to the gap is from HSE06 made self-consistent with it.", "In our tests on 16 gaps under 4 eV, HSE06 with the coupling was 0.2 eV narrower than measured on average, and it can be 1 eV narrower in an ionic crystal.", "Coordinates of k are in the reciprocal axes of the conventional cell."], "values": {"band_gap_eV": 2.19, "gap_type": "indirect", "valence_top_at": "zone-boundary point k = (0, 1, 0)", "conduction_bottom_at": "near k = (0, 0, 0.25)", "least_direct_gap_eV": 2.49, "least_direct_gap_at": "near k = (0.06, 0, 0.18)", "band_gap_with_spin_orbit_eV": 1.61, "least_direct_gap_with_spin_orbit_eV": 1.91}, "structure": {"cell": {"a": 7.114, "b": 12.331, "c": 7.287, "beta": 109.09}, "sites": [["Na", "2a", 0, 0, 0], ["Na", "4g", 0, 0.3252, 0], ["Bi", "4h", 0, 0.1654, 0.5], ["Sc", "2d", 0, 0.5, 0.5], ["Se", "4i", 0.2646, 0, 0.7342], ["Se", "8j", 0.2349, 0.3429, 0.733]], "relaxed_in": "r²SCAN+rVV10", "starting_structure": "a calculated one from the Alexandria database"}, "ground_state": {"method": "r²SCAN+rVV10", "program": "dft", "energy_above_hull_meV_per_atom": 9, "band_gap_eV": 1.94, "band_gap_with_spin_orbit_eV": 1.38, "magnetic_order": "none"}, "run_times": {"this_property": ["HSE06 single point with band energies, 2 runs (12 atoms): 22 s (18 k-points, bands at 4 k-points) and 34 s (36 k-points, bands at 6 k-points) on 16 vCPUs (Intel Xeon).", "HSE06+SOC single point with band energies (12 atoms, 18 k-points, bands at 4 k-points): 2.0 min on 32 vCPUs (Intel Xeon).", "Together these used 80 vCPU-minutes."]}}